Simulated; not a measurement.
{"subject": "A step of wet etching: the Si–H bond of Si(SiH₃)₃–H, attacked in water by H₂O₂, as an oxidant, with 6 further water molecules", "context": "The cluster is a free molecule that stands for one site of silicon, with no lattice to hold it. The etchant is met in peroxide baths. Clusters and etchants are crossed systematically, so this needn't be a workable etch, and one step's rate isn't a film's etch rate.", "cluster_smiles": "[SiH3][Si:1]([SiH3])([SiH3])[H:2]", "etchant_smiles": "[OH:3][OH:4]", "numbered_atoms": "1 is the centre, 2 leaves it, and 3 or an atom like it attacks, and parts from 4. Protons on N, O, S and halogens are free to move, so the names are of the starting forms.", "total_charge": 0, "method": {"search": "A learned potential (OrbMol-v2), with a correction for the solvent that we fitted to DFT, searched at random for the complexes, intermediates and saddles, with protons passing directly or by way of the other molecules. It kept only paths on which the named etchant breaks the named bond, though a water may bind the centre too, and which leave the cluster's other bonds whole. So an attack by another of the molecules, on another bond or on a capping group may be faster. Most of that search ran on a quicker network that we taught to copy the potential, which then refined the lowest. A further search sought only a 1,2-shift, in which the oxidant's O binds one end of the bond, and the other end moves on to it as the oxidant splits. All structures are closed shells, so no path by way of radicals, or of the solid's own electrons and holes, was searched.", "structures_and_vibrations": "B3LYP-D4 in PySCF, in a C-PCM continuum of water with SMD's radii (but at least 2 Å for metals), then converged the lowest candidates, followed each saddle downhill to both its ends by relaxations in short steps, and gave the vibrations, by differences of its forces. Its basis is def2-SVP on H to F, and def2-TZVP on heavier atoms without the main groups' f functions, with diffuse functions on N, chalcogens and halogens. Every structure, vibration and energy here is from DFT or beyond. ", "energies": "Final energies are single points by PySCF, in the def2-TZVPD basis with density fitting, in SMD's continuum of water at 25 °C, with SMD18's radii for Br and I and at least 2 Å for each metal. Elements past Kr have def2's scalar-relativistic core potentials, and there is no other relativity, no spin–orbit coupling and no counterpoise correction. The second continuum is C-PCM, with 1.2 times the van der Waals radii (1.32 Å for H, and at least 2.4 Å for metals) and no surface tensions. The values in a vacuum are on the same structures. There most ions with two or more negative charges don't bind their last electrons, which only the basis holds in. CCSD(T) is a composite estimate of its basis limit in a vacuum, with ωB97M-V's solvation energy added: Hartree–Fock in quadruple zeta, MP2's correlation extrapolated from triple and quadruple zeta (both by PySCF), and Psi4's DLPNO-CCSD(T) less its local MP2 in triple zeta, with its normal cut-offs, but for a tight one on pairs and looser ones on triples. The bases are jun-cc-pV(n+d)Z for H, B to F and Al to Cl, cc-pwCVnZ for the d block, and aug-cc-pwCVnZ less its highest diffuse shell for the heavier p block, with core potentials from Cu on. The d block's outer cores and the heavier p block's d shells are correlated, and other cores are frozen. On 14 small reactions of ours, the local approximation was 0.014 eV (0.6% of their mean size) from canonical CCSD(T) on average, and at most 0.04 eV (3%), and bound every complex a little too weakly.", "charges_and_bond_orders": "Charges, Wiberg's bond orders (both in intrinsic atomic orbitals) and frontier levels are ωB97M-V's in SMD. Atoms are numbered by their lines in that point's own structure, and angles are in degrees.", "free_energies": "A free energy adds to each method's energy the zero-point and thermal terms of a rigid rotor and harmonic oscillator, with Grimme's free-rotor entropy for soft modes, at 1 mol/L. Each state is the lowest arrangement that was found for it, with no symmetry number or entropy of conformers, so values are for one bond. Changes of conformer and of hydrogen bonds, the moves of protons away from an intermediate's centre or within the reactants' and products' complexes, and a metal's uptake of water are all taken to be fast.", "barriers_and_rates": "The barrier is the largest rise in free energy along the path, from the separate reactants, their complex, or any intermediate that is reached before that rise's top. B3LYP-D4, with estimated thermal terms, judges which minima off the path are so reached. But where such a minimum seemed deep enough to raise the barrier, and its way in lay within about 30 kJ/mol of that top, ωB97M-V at 25 °C settles it for all methods. Every method's barrier is along the path that is lowest by ωB97M-V, which needn't be its own lowest. Rates are Eyring's, with no tunnelling or recrossing. The continuum is that of pure water at 25 °C at every temperature, which is a rough stand-in for a hot or concentrated bath, and its own entropy is counted in the energy. Bringing molecules together costs a gas's entropy here, so a barrier from the separate reactants probably grows too fast with temperature, by roughly 15 kJ/mol in 100 K, and these rates give no reliable activation energy."}, "known_errors": "These calculations missed their check against measurements, in every method. On 31 measured rates of molecules in water, ωB97M-V's barriers are 13 kJ/mol (17%) off on average, which is over a hundredfold in rate. It orders 49 of 53 clearly different pairs of molecules' rates rightly, but its differences are about as far off as the measured ones are large. Against 19 etch rates of Si, Ge and their compounds, each taken as one site's barrier, it's 27 kJ/mol (30%) off, and orders only 16 of 21 clear pairs rightly, so it doesn't predict selectivities. Its 22 activation energies are 30 kJ/mol (51%) too low on average. No molecule tested an oxidation, fluoride's attack on Si, or any bond of Si or Ge but Si–O, and nothing tested HfO₂, ZrO₂, a low-k film or any III–V compound but AlN. For Si–Si and Si–H bonds, ωB97M-V's barriers are 4 kJ/mol (5%) off on average against five etch rates of silicon, in baths with no oxidant. In our oxidations by peroxides, ωB97M-V is on average 14 kJ/mol (about 12% of the barrier) above CCSD(T) at 100 highest saddles whose O–O is over 1.7 Å, by up to 49, but on average level with it at 292 shorter ones. So a barrier with a long O–O is probably too high, and its choice between two mechanisms with unlike O–O lengths is unreliable. The products' complex is the lowest oxidised form that was found, which may lie further steps beyond the last saddle. In our own tests, three new searches in place of the one, with an earlier and less thorough way of following them up, moved 102 barriers by 4 kJ/mol (6%) on average, 13 of them by over 10, and by at most 26. Converging and vibrating the structures again in a triple-zeta basis on every atom moved 21 smaller cases' barriers by 1.2 kJ/mol (1.4%) on average, and by at most 4. The forces leave out the grid's response. Adding it, on a finer grid, moved 34 structures' free energies by 0.3 kJ/mol on average (0.4% of a typical barrier), and by at most 3.", "separate_reactants": {"about": "The zero of every level is the cluster alone at 1 mol/L, and the etchant together with its waters at 1 mol/L, each in the continuum.", "cluster": {"centre": "Si2", "centre's_charge": -0.0, "centre's_neighbours": [{"atoms": "Si2–H8", "group": "H, which leaves", "length_ang": 1.491, "bond_order": 0.96, "charge": -0.09}, {"atoms": "Si2–Si1", "group": "SiH₃", "length_ang": 2.346, "bond_order": 1.0, "charge": 0.41, "angle_from_the_leaving_atom": 109}, {"atoms": "Si2–Si3", "group": "SiH₃", "length_ang": 2.346, "bond_order": 1.0, "charge": 0.41, "angle_from_the_leaving_atom": 109}, {"atoms": "Si2–Si4", "group": "SiH₃", "length_ang": 2.346, "bond_order": 1.0, "charge": 0.41, "angle_from_the_leaving_atom": 109}], "highest_filled_eV": -9.767, "lowest_empty_eV": 1.078}, "etchant_with_its_waters": {"molecules": "H₂O₂ + 6 H₂O", "highest_filled_eV": -10.468}}, "mechanism": "oxidation in one step", "lowest_path_found": [{"point": "the reactants' complex", "molecules": "Si₄H₁₀ + H₂O₂ + 6 H₂O", "free_energy_at_25_C_kJ_per_mol": {"ωB97M-V": 30.0, "PBE0-D3(BJ)": 31.8, "r²SCAN-D4": 30.5, "LC-ωPBE-D3(BJ)": 31.8, "ωB97M-V in C-PCM": 38.2}, "energy_without_thermal_terms_by_ωB97M-V_kJ_per_mol": -21.7, "centre": "Si2", "centre's_charge": -0.0, "centre's_neighbours": [{"atoms": "Si2–H5", "group": "H, which leaves", "length_ang": 1.487, "bond_order": 0.96, "charge": -0.09}, {"atoms": "Si2–Si1", "group": "SiH₃", "length_ang": 2.346, "bond_order": 1.0, "charge": 0.41, "angle_from_the_leaving_atom": 110}, {"atoms": "Si2–Si3", "group": "SiH₃", "length_ang": 2.347, "bond_order": 1.0, "charge": 0.42, "angle_from_the_leaving_atom": 109}, {"atoms": "Si2–Si4", "group": "SiH₃", "length_ang": 2.346, "bond_order": 1.0, "charge": 0.4, "angle_from_the_leaving_atom": 110}]}, {"point": "saddle 1", "what": "Between the two ends of its descents, Si2–O7 forms, H5–O7 forms, Si2–H5 breaks and O6–O7 breaks.", "unstable_mode_per_cm": "561i", "that_mode_mostly_changes": ["H5–O7", "O6–O7"], "free_energy_at_25_C_kJ_per_mol": {"ωB97M-V": 147.1, "PBE0-D3(BJ)": 131.4, "r²SCAN-D4": 103.3, "LC-ωPBE-D3(BJ)": 167.2, "ωB97M-V in C-PCM": 152.0}, "energy_without_thermal_terms_by_ωB97M-V_kJ_per_mol": 97.8, "centre": "Si2", "centre's_charge": 0.32, "centre's_neighbours": [{"atoms": "Si2–H5", "group": "H, which leaves", "length_ang": 1.548, "bond_order": 0.69, "charge": -0.1}, {"atoms": "Si2–Si1", "group": "SiH₃", "length_ang": 2.348, "bond_order": 0.96, "charge": 0.35, "angle_from_the_leaving_atom": 123}, {"atoms": "Si2–Si3", "group": "SiH₃", "length_ang": 2.421, "bond_order": 0.85, "charge": 0.27, "angle_from_the_leaving_atom": 89}, {"atoms": "Si2–Si4", "group": "SiH₃", "length_ang": 2.346, "bond_order": 0.96, "charge": 0.36, "angle_from_the_leaving_atom": 122}, {"atoms": "Si2–O7", "group": "O(O)", "length_ang": 1.875, "bond_order": 0.39, "charge": -0.53, "hydrogen_bonds_accepted": 1, "angle_from_the_leaving_atom": 62}], "other_changing_bonds": [{"atoms": "H5–O7", "length_ang": 1.797, "bond_order": 0.16}, {"atoms": "O6–O7", "length_ang": 1.651, "bond_order": 0.74}]}, {"point": "the products' complex", "molecules": "Si₄H₁₀O + 7 H₂O", "free_energy_at_25_C_kJ_per_mol": {"ωB97M-V": -373.5, "PBE0-D3(BJ)": -371.1, "r²SCAN-D4": -373.5, "LC-ωPBE-D3(BJ)": -371.9, "ωB97M-V in C-PCM": -372.4}, "energy_without_thermal_terms_by_ωB97M-V_kJ_per_mol": -435.6, "centre": "Si2", "centre's_charge": 0.49, "centre's_neighbours": [{"atoms": "Si2–H5", "group": "H(O), which leaves", "length_ang": 2.341, "bond_order": 0, "charge": 0.38}, {"atoms": "Si2–Si1", "group": "SiH₃", "length_ang": 2.354, "bond_order": 0.96, "charge": 0.37}, {"atoms": "Si2–Si3", "group": "SiH₃", "length_ang": 2.354, "bond_order": 0.96, "charge": 0.36}, {"atoms": "Si2–Si4", "group": "SiH₃", "length_ang": 2.348, "bond_order": 0.97, "charge": 0.39}, {"atoms": "Si2–O6", "group": "OH", "length_ang": 1.677, "bond_order": 0.73, "charge": -0.86, "hydrogen_bonds_accepted": 2}]}], "barrier": {"at_25_C_kJ_per_mol": {"ωB97M-V": 147.1, "PBE0-D3(BJ)": 131.4, "r²SCAN-D4": 103.3, "LC-ωPBE-D3(BJ)": 167.2, "ωB97M-V in C-PCM": 152.0}, "range_over_the_methods_kJ_per_mol": 63.9, "that_range_as_percent_of_ωB97M-V's_barrier": 43, "by_ωB97M-V_it_runs": "from the separate reactants to saddle 1", "its_parts_by_ωB97M-V_kJ_per_mol": {"energy_in_a_vacuum": 96.9, "the_continuum": 0.9, "zero_point_energy": -3.9, "thermal_enthalpy": 0.8, "minus_T_times_entropy": 52.4}, "the_same_rise_by_the_structures'_B3LYP-D4_kJ_per_mol": 138.4}, "rates": [{"celsius": 25, "barrier_by_ωB97M-V_kJ_per_mol": 147.1, "log10_of_the_rate_per_second_with_1_mol_per_L_of_etchant": {"ωB97M-V": -13.0, "PBE0-D3(BJ)": -10.2, "r²SCAN-D4": -5.3, "LC-ωPBE-D3(BJ)": -16.5, "ωB97M-V in C-PCM": -13.8}, "log10_of_the_dilute_rate_constant_from_the_separate_reactants_by_ωB97M-V_L_per_mol_s": -13.0}, {"celsius": 80, "barrier_by_ωB97M-V_kJ_per_mol": 157.2, "log10_of_the_rate_per_second_with_1_mol_per_L_of_etchant": {"ωB97M-V": -10.4, "PBE0-D3(BJ)": -8.1, "r²SCAN-D4": -3.9, "LC-ωPBE-D3(BJ)": -13.4, "ωB97M-V in C-PCM": -11.1}}], "rival_saddles": [{"between_the_same_states_as": "saddle 1", "point": "saddle 2", "what": "Between the two ends of its descents, Si2–O6 forms, H5–O6 forms, Si2–H5 breaks, O6–O7 breaks, H23 moves from O6 to O9, H28 moves from O9 to O13, H30 moves from O10 to O7 and H35 moves from O13 to O10.", "unstable_mode_per_cm": "813i", "that_mode_mostly_changes": ["H5–O6", "Si2–H5"], "free_energy_at_25_C_kJ_per_mol": {"ωB97M-V": 173.9, "PBE0-D3(BJ)": 140.4, "r²SCAN-D4": 100.5, "LC-ωPBE-D3(BJ)": 197.5, "ωB97M-V in C-PCM": 174.3}, "energy_without_thermal_terms_by_ωB97M-V_kJ_per_mol": 135.0, "centre": "Si2", "centre's_charge": 0.04, "centre's_neighbours": [{"atoms": "Si2–H5", "group": "H, which leaves", "length_ang": 1.621, "bond_order": 0.57, "charge": 0.05}, {"atoms": "Si2–Si1", "group": "SiH₃", "length_ang": 2.345, "bond_order": 0.99, "charge": 0.43, "angle_from_the_leaving_atom": 105}, {"atoms": "Si2–Si3", "group": "SiH₃", "length_ang": 2.35, "bond_order": 0.99, "charge": 0.44, "angle_from_the_leaving_atom": 107}, {"atoms": "Si2–Si4", "group": "SiH₃", "length_ang": 2.349, "bond_order": 0.98, "charge": 0.44, "angle_from_the_leaving_atom": 101}, {"atoms": "Si2–O6", "group": "OH(O)", "length_ang": 2.859, "bond_order": 0.14, "charge": -0.47, "hydrogen_bonds_accepted": 0, "angle_from_the_leaving_atom": 10}], "other_changing_bonds": [{"atoms": "H5–O6", "length_ang": 1.297, "bond_order": 0.35}, {"atoms": "O6–O7", "length_ang": 1.803, "bond_order": 0.58}, {"atoms": "O6–H23", "length_ang": 1.026, "bond_order": 0.66}]}], "net_reaction": {"about": "That bond's reaction with the neutral reagent, between separate molecules in the continuum with no explicit water, each at 1 mol/L but for water, which is pure. The path's own products may differ from these, as by taking up water. Against eight measured equilibria, ωB97M-V's net reactions are 28 kJ/mol (109%) too favourable for the four in which HF replaces a borate's OH, and 6 (47%) off on average for the rest.", "smiles": "OO + [SiH3][SiH]([SiH3])[SiH3] >> O + O[Si]([SiH3])([SiH3])[SiH3]", "free_energy_at_25_C_kJ_per_mol": {"ωB97M-V": -391.8, "PBE0-D3(BJ)": -385.7, "r²SCAN-D4": -387.7, "LC-ωPBE-D3(BJ)": -392.3, "CCSD(T)": -401.8, "ωB97M-V in C-PCM": -389.2}, "energy_without_thermal_terms_by_ωB97M-V_kJ_per_mol": -408.0}, "starts_in_the_search": 11979, "series": ["Si–H, with H or SiH₃ on the centre, in which what changes is the number of SiH₃ groups on the centre", "Si–H, with OH or SiH₃ on the centre, in which what changes is the number of SiH₃ groups on the centre", "Si–H, with F or SiH₃ on the centre, in which what changes is the number of SiH₃ groups on the centre", "Si–H, with SiH₃ or GeH₃ on the centre, in which what changes is the number of GeH₃ groups on the centre", "M–H with three M′H₃ groups, in which what changes is the elements M and M′", "Si–H, with SiH₃ or OSiH₃ on the centre, in which what changes is the number of OSiH₃ groups on the centre", "Si(SiH₃)₃–H with each etchant"], "structures_ang": {"the separate cluster": ["Si -0.854 -2.035 -0.219", "Si -0.554 0.232 0.304", "Si -0.176 1.452 -1.663", "Si 1.281 0.477 1.745", "H 0.366 -2.557 -0.890", "H -1.093 -2.835 1.012", "H -2.010 -2.222 -1.136", "H -1.780 0.748 0.977", "H 1.048 0.942 -2.337", "H 0.017 2.896 -1.365", "H -1.322 1.314 -2.602", "H 1.491 1.907 2.096", "H 1.077 -0.292 3.001", "H 2.510 -0.028 1.078"], "the reactants' complex": ["Si 1.693 0.482 -3.132", "Si 0.445 -1.318 -2.292", "Si -0.493 -2.523 -4.074", "Si 1.848 -2.733 -1.052", "H -0.647 -0.812 -1.420", "O -2.452 0.378 0.265", "O -3.092 1.131 1.316", "O 0.555 2.009 3.310", "O -1.360 3.181 1.805", "O 1.309 0.685 0.949", "O -0.653 -1.042 1.686", "O -0.946 -0.132 4.274", "O -0.395 2.156 -0.596", "H 2.458 1.159 -2.053", "H 2.663 -0.028 -4.138", "H 0.816 1.481 -3.797", "H -1.272 -3.689 -3.577", "H 0.587 -3.026 -4.963", "H -1.401 -1.663 -4.879", "H 2.789 -3.432 -1.967", "H 2.645 -1.964 -0.060", "H 1.054 -3.758 -0.322", "H -1.839 -0.228 0.768", "H -0.671 2.836 2.437", "H 0.059 1.284 3.758", "H 0.986 1.563 2.549", "H -1.698 4.005 2.186", "H -2.472 1.894 1.472", "H 0.804 1.229 0.290", "H 2.141 0.437 0.521", "H 0.157 -0.548 1.397", "H -0.506 -1.971 1.452", "H -0.868 -0.591 3.403", "H -0.484 -0.705 4.903", "H -1.111 1.489 -0.551", "H -0.648 2.767 0.128"], "saddle 1": ["Si -0.039 2.613 1.184", "Si 0.192 2.021 -1.077", "Si 1.534 3.927 -1.733", "Si -1.699 2.541 -2.363", "H 1.306 1.078 -1.593", "O -1.465 -0.458 -0.249", "O -0.092 0.175 -0.913", "O -0.777 -1.115 2.164", "O 1.866 -0.744 2.413", "O -1.616 -2.625 -1.578", "O 0.345 -3.939 -0.309", "O 1.862 -1.606 -0.175", "O -0.886 -3.885 2.170", "H -1.152 1.914 1.883", "H -0.277 4.078 1.309", "H 1.213 2.304 1.933", "H 0.881 5.254 -1.507", "H 2.836 3.983 -0.998", "H 1.899 3.892 -3.184", "H -2.095 3.960 -2.140", "H -2.884 1.688 -2.068", "H -1.400 2.392 -3.816", "H -1.557 -1.338 -0.787", "H 0.965 -3.176 -0.261", "H 0.185 -0.907 2.337", "H -1.284 -0.610 2.818", "H 2.110 0.195 2.438", "H 2.029 -1.028 1.480", "H -2.457 -3.087 -1.438", "H -0.918 -3.198 -1.147", "H -1.171 -0.710 0.695", "H -0.041 -4.000 0.598", "H 1.199 -0.948 -0.505", "H 2.629 -1.521 -0.763", "H -0.881 -2.904 2.269", "H -0.359 -4.216 2.913"], "the products' complex": ["Si -1.714 3.266 -1.419", "Si -0.331 2.371 0.262", "Si 1.809 3.345 0.147", "Si -1.283 2.738 2.376", "H 0.134 0.323 -0.775", "O -0.210 0.706 0.098", "O -1.276 -2.435 -1.941", "O 2.540 -2.052 -0.843", "O 1.660 -0.848 1.539", "O 0.625 -3.989 -0.560", "O 0.642 -0.436 -2.088", "O -2.120 -1.229 0.456", "O -0.250 -2.877 1.752", "H -1.841 4.737 -1.237", "H -3.072 2.661 -1.361", "H -1.144 3.004 -2.769", "H 2.453 3.045 -1.160", "H 1.705 4.822 0.295", "H 2.685 2.821 1.230", "H -2.628 2.107 2.460", "H -1.426 4.199 2.614", "H -0.425 2.162 3.446", "H 1.019 -0.221 1.140", "H -1.719 -2.053 -1.152", "H 3.421 -2.333 -1.132", "H 1.987 -2.870 -0.799", "H 0.459 -2.191 1.798", "H 2.115 -1.235 0.759", "H 0.732 -4.951 -0.521", "H -0.660 -3.100 -1.561", "H -0.061 -1.128 -2.165", "H 1.422 -0.938 -1.759", "H -2.989 -0.902 0.736", "H -1.535 -0.437 0.394", "H 0.298 -3.706 0.337", "H -1.020 -2.377 1.402"], "saddle 2": ["Si -1.596 2.067 2.549", "Si -1.130 2.605 0.315", "Si 1.081 3.288 -0.097", "Si -2.745 3.983 -0.688", "H -1.345 1.216 -0.493", "O -1.068 0.011 -0.885", "O -0.817 -1.652 -1.533", "O 2.302 -3.896 0.203", "O 1.120 -0.027 0.513", "O -0.376 -3.328 0.504", "O 1.303 -1.265 -3.167", "O 2.954 -1.447 -0.946", "O 0.389 -1.722 2.580", "H -2.971 1.517 2.660", "H -1.494 3.298 3.376", "H -0.622 1.063 3.047", "H 1.952 2.995 1.066", "H 1.600 2.606 -1.308", "H 1.085 4.757 -0.337", "H -2.733 5.311 -0.020", "H -4.093 3.377 -0.549", "H -2.431 4.162 -2.129", "H -0.192 -0.045 -0.354", "H -1.690 -1.714 -1.957", "H 1.324 -3.793 0.293", "H 2.423 -4.658 -0.383", "H 1.827 -0.513 0.017", "H 0.922 -0.588 1.301", "H -1.056 -4.018 0.534", "H -0.622 -2.724 -0.253", "H 0.475 -1.425 -2.641", "H 1.357 -2.007 -3.788", "H 2.454 -1.422 -1.796", "H 2.781 -2.347 -0.581", "H 0.002 -2.356 1.928", "H -0.371 -1.311 3.019"]}, "run_times": ["search by a learned potential (OrbMol-v2) plus a model of solvation, 2 runs (36 atoms): 344 to 695 s each on 32 vCPUs (AMD EPYC, Intel Xeon).", "convergence of saddles, with the descents to their ends, by B3LYP-D4 in C-PCM water, in PySCF, 2 runs (36 atoms): 1,302 to 1,635 s each on 16 vCPUs (AMD EPYC, Intel Xeon).", "relaxation of the lowest candidates by B3LYP-D4 in C-PCM water, in PySCF, 2 runs (36 atoms): 712 to 1,130 s each on 16 vCPUs (AMD EPYC).", "vibrations by B3LYP-D4 in C-PCM water, in PySCF, 4 runs (36 atoms): 1,150 to 1,449 s each on 32 vCPUs (AMD EPYC, Intel Xeon).", "def2-TZVPD single points in PySCF, in four functionals in SMD water, and in ωB97M-V also in C-PCM and a vacuum, 4 runs (36 atoms): 913 to 1,387 s each on 8 vCPUs (AMD EPYC).", "search by a learned potential (OrbMol-v2) plus a model of solvation, 4 runs (14 to 22 atoms): 21 to 848 s each on 16 vCPUs (AMD EPYC).", "relaxation of the lowest candidates by B3LYP-D4 in C-PCM water, in PySCF, 4 runs (3 to 15 atoms): 17 to 36 s each on 4 vCPUs (AMD EPYC).", "vibrations by B3LYP-D4 in C-PCM water, in PySCF, 3 runs (14 to 22 atoms): 98 to 332 s each on 16 vCPUs (AMD EPYC).", "relaxation of the lowest candidates by B3LYP-D4 in C-PCM water, in PySCF (22 atoms): 221 s on 8 vCPUs (AMD EPYC).", "search by a learned potential (OrbMol-v2) plus a model of solvation, 2 runs (3 to 4 atoms): 10 to 60 s each on 4 vCPUs (AMD EPYC).", "vibrations by B3LYP-D4 in C-PCM water, in PySCF, 2 runs (3 to 4 atoms): 7 to 13 s each on 4 vCPUs (AMD EPYC).", "def2-TZVPD single points in PySCF, in four functionals in SMD water, and in ωB97M-V also in C-PCM and a vacuum, 5 runs (3 to 22 atoms): 18 to 386 s each on 4 vCPUs (AMD EPYC, Intel Xeon)."]}